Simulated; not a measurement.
{"material": "amorphous Si₃₃Te₆₇", "family": "selector and phase-change alloys", "design": {"base": "Te", "second": "Si", "second_percent": 33, "third": null, "third_percent": 0, "fourth": null, "fourth_percent": 0}, "nominal_atomic_percent": {"Si": 33.0, "Te": 67.0}, "method": "One cell of this glass, which learned potentials quenched from the melt and DFT then relaxed. One cell's values scatter about the glass's. The melts were cooled under a load, which was chosen to bring six trial glasses near their measured densities. So fast a quench leaves more disorder than a real glass has, and the composition may really crystallise or unmix. VASP then calculated the cells in r²SCAN+rVV10 at one k-point, without spin. A cell counts as relaxed if no force is over 0.15 eV/Å. A learned potential proposes how the ions follow a strain or a field, and directions in which it slides are pinned. That can leave one cell's modulus a fifth too high. The moduli are Voigt's averages, an upper bound. Neighbours are counted within 0.4 Å of the sum of their covalent radii but not across four-membered rings, and their means are over the atoms. The mean bond length averages each kind of bond's median. The formation energy is from the elements' crystals and molecules, whose runs had their own cutoff and k-meshes, with no correction. The electrons' responses are plain r²SCAN's. The spectrum is of independent electrons on a finer mesh, with the empty bands raised by HSE06's shift. Tauc's line is fitted where α is 100,000 to 400,000 per cm. The index is at 1550 nm, from that spectrum alone. The index leaves out the defects' absorption, below the Tauc gap or under 0.25 eV in r²SCAN. A nearly gapless cell's index can be a fifth from the others'.", "check_against_measurements": {"summary": "Against measurements on chalcogenide films and glasses, this method's mean error, and its root-mean-square error in a change, were: density 3% low and 4% (32 cases, and 1 with no value); Young's modulus 14% low and 20% (32 cases); index 7% high and 11% (18 cases); dielectric constant κ 4% high and 24% (8 cases, and 2 with no value); Tauc gap 22% low and 29% (27 cases). Over amorphous materials of all sorts, they were 1% high and 2% for 50 bond lengths, and 1% high and 13% for 53 coordination numbers. Between like materials the Tauc gap did no better than predicting no change. There were too few cases to judge dielectric constant κ. No formation energy or thermal conductivity was compared.", "properties": {"density": {"bar": "met", "least_change_taken_as_resolved": "10%"}, "Young's modulus": {"bar": "missed, with an error in a change of 20%, against a bar of 13% and 44% for predicting no change", "least_change_taken_as_resolved": "22%"}, "refractive index": {"bar": "missed, with an error in a change of 11%, against a bar of 3.5% and 22% for predicting no change", "least_change_taken_as_resolved": "13%"}, "mean bond length": {"bar": "missed, with an error in a change of 2.7% among films, against a bar of 2% and 22% for predicting no change", "least_change_taken_as_resolved": "4%"}, "mean coordination number": {"bar": "missed, with an error in a change of 13% (15% among films), against a bar of 10% and 69% for predicting no change", "least_change_taken_as_resolved": "17%"}}, "failed": {"Tauc gap, between like materials": "an error in a change of 29%, against a bar of 9% and 24% for predicting no change"}}, "atoms_in_the_cell": {"Si": 33, "Te": 67}, "density_g_per_cm3": 4.287, "youngs_modulus_gpa": 16.802, "mean_coordination": 2.68, "mean_bond_length_angstrom": 2.543, "formation_energy_ev_per_atom": 0.015, "static_dielectric_constant": 10.04, "refractive_index": 2.825, "tauc_gap_ev": 1.413, "bulk_modulus_gpa": 11.689, "shear_modulus_gpa": 6.665, "electronic_dielectric_constant": 7.599, "hse06_gap_between_levels_at_gamma_ev": 1.22, "failures": [], "structure_from_the_learned_potential": {"cubic_cell_side_angstrom": 15.354, "positions_angstrom": {"Si": [[11.309, 0.12, 5.721], [1.931, 12.76, 15.29], [4.735, 12.432, 2.687], [3.914, 9.512, 0.858], [1.831, 14.987, 3.286], [8.969, 15.023, 8.026], [9.429, 1.116, 4.698], [4.01, 11.754, 6.297], [9.515, 7.536, 8.287], [5.402, 5.277, 4.592], [0.532, 4.19, 10.159], [10.333, 9.291, 13.83], [4.95, 3.055, 13.736], [10.776, 9.844, 10.123], [0.531, 5.103, 1.42], [8.004, 3.962, 13.755], [1.414, 2.098, 9.42], [11.082, 9.607, 0.706], [10.255, 12.738, 14.696], [3.719, 3.355, 11.786], [13.072, 7.268, 2.343], [13.762, 1.44, 11.105], [1.897, 10.53, 8.979], [2.22, 10.078, 12.727], [3.704, 3.0, 2.004], [9.793, 1.004, 0.598], [1.749, 11.872, 5.504], [6.297, 12.824, 9.044], [3.415, 11.939, 11.89], [9.857, 12.859, 7.819], [12.701, 15.214, 13.655], [2.732, 4.936, 7.537], [2.889, 11.458, 1.622]], "Te": [[7.826, 11.362, 7.624], [0.377, 11.291, 13.973], [13.39, 0.968, 4.619], [4.007, 9.736, 7.772], [6.972, 1.987, 12.58], [11.413, 0.736, 11.685], [1.868, 5.008, 12.156], [4.242, 6.209, 9.098], [11.242, 12.933, 5.689], [8.796, 3.325, 0.703], [9.861, 3.602, 4.692], [3.695, 13.65, 13.726], [0.155, 10.74, 7.128], [12.576, 12.71, 13.744], [8.895, 14.821, 14.155], [12.178, 8.975, 12.1], [8.655, 7.469, 14.273], [14.774, 0.659, 8.887], [2.884, 2.422, 7.394], [0.448, 14.385, 1.225], [4.187, 1.383, 0.136], [9.741, 7.715, 1.836], [9.558, 5.275, 12.273], [12.204, 3.162, 3.289], [0.809, 14.231, 5.486], [1.145, 10.675, 3.32], [13.558, 9.341, 0.997], [7.468, 0.469, 6.152], [15.067, 0.488, 13.058], [11.452, 7.69, 4.189], [9.279, 3.717, 9.854], [13.529, 3.945, 10.976], [0.37, 5.653, 8.113], [8.871, 11.244, 13.216], [5.873, 11.356, 4.636], [4.328, 14.812, 3.411], [12.301, 1.013, 0.497], [12.038, 5.67, 0.653], [5.927, 5.268, 14.424], [3.084, 8.179, 14.197], [6.507, 12.678, 0.97], [15.235, 6.505, 3.38], [6.217, 10.066, 0.024], [5.711, 11.348, 11.053], [15.345, 2.69, 1.354], [10.284, 11.794, 1.691], [3.031, 5.252, 1.071], [1.333, 8.77, 10.732], [8.785, 15.209, 2.612], [2.837, 1.056, 11.218], [11.106, 12.368, 9.995], [14.498, 5.244, 14.679], [7.537, 14.782, 10.07], [6.139, 7.076, 2.993], [1.723, 2.225, 3.565], [7.905, 7.605, 6.315], [2.991, 5.801, 5.189], [3.698, 8.423, 3.125], [8.55, 8.627, 10.369], [5.588, 4.128, 10.233], [11.473, 9.065, 7.802], [1.759, 12.742, 10.194], [10.928, 5.478, 8.573], [5.706, 3.006, 3.526], [11.071, 1.064, 8.069], [7.079, 4.953, 6.47], [4.474, 13.863, 7.63]]}}, "structure_relaxed_by_dft": {"cubic_cell_side_angstrom": 15.426, "positions_angstrom": {"Si": [[11.385, 0.123, 5.684], [1.909, 12.777, 15.386], [4.748, 12.474, 2.686], [4.027, 9.605, 0.767], [1.76, 14.987, 3.267], [9.075, 15.11, 8.028], [9.529, 1.147, 4.677], [4.076, 11.88, 6.325], [9.458, 7.493, 8.411], [5.386, 5.301, 4.651], [0.541, 4.204, 10.194], [10.383, 9.334, 13.882], [4.911, 3.081, 13.897], [10.842, 9.851, 10.174], [0.499, 5.076, 1.451], [8.011, 3.955, 13.825], [1.501, 2.153, 9.434], [11.104, 9.637, 0.706], [10.32, 12.803, 14.8], [3.711, 3.413, 11.925], [13.073, 7.286, 2.403], [13.895, 1.354, 11.053], [1.954, 10.627, 9.012], [2.272, 10.151, 12.752], [3.658, 2.974, 2.089], [9.835, 1.049, 0.603], [1.828, 11.944, 5.49], [6.356, 12.971, 9.09], [3.422, 12.045, 11.937], [9.935, 12.938, 7.851], [12.76, 15.297, 13.66], [2.796, 5.083, 7.605], [2.924, 11.481, 1.614]], "Te": [[7.884, 11.465, 7.702], [0.395, 11.291, 14.03], [13.419, 1.022, 4.552], [4.078, 9.859, 7.827], [6.896, 1.984, 12.679], [11.567, 0.504, 11.525], [1.819, 5.025, 12.23], [4.281, 6.302, 9.239], [11.267, 12.995, 5.687], [8.588, 3.232, 0.739], [9.924, 3.639, 4.651], [3.627, 13.735, 13.795], [0.236, 10.843, 7.15], [12.718, 12.815, 14.039], [9.003, 14.903, 14.212], [12.249, 9.041, 12.164], [8.72, 7.5, 14.338], [14.981, 0.661, 8.85], [3.0, 2.57, 7.446], [0.342, 14.329, 1.256], [4.256, 1.369, 0.247], [9.738, 7.718, 1.813], [9.614, 5.148, 12.324], [12.236, 3.232, 3.163], [0.726, 14.226, 5.454], [1.25, 10.65, 3.35], [13.583, 9.372, 1.067], [7.576, 0.444, 6.131], [15.15, 0.468, 13.074], [11.436, 7.677, 4.229], [9.354, 3.529, 9.96], [13.596, 3.863, 10.954], [0.397, 5.692, 8.157], [8.978, 11.328, 13.241], [5.94, 11.479, 4.654], [4.255, 14.819, 3.471], [12.313, 1.296, 0.266], [12.0, 5.72, 0.687], [5.946, 5.297, 14.512], [3.182, 8.263, 14.175], [6.48, 12.82, 0.94], [15.231, 6.466, 3.414], [6.349, 10.195, 15.42], [5.764, 11.55, 11.143], [15.358, 2.663, 1.38], [10.27, 11.811, 1.703], [3.024, 5.247, 1.176], [1.345, 8.868, 10.748], [8.895, 15.268, 2.613], [2.883, 1.112, 11.27], [11.234, 12.355, 9.992], [14.51, 5.264, 14.807], [7.625, 14.923, 10.079], [6.23, 7.001, 2.998], [1.648, 2.158, 3.586], [7.821, 7.585, 6.474], [3.016, 5.987, 5.261], [3.854, 8.495, 3.031], [8.592, 8.699, 10.476], [5.591, 4.182, 10.377], [11.443, 8.98, 7.863], [1.788, 12.836, 10.203], [10.862, 5.436, 8.704], [5.627, 2.99, 3.661], [11.155, 1.11, 8.025], [7.051, 4.915, 6.522], [4.53, 13.997, 7.671]]}}, "run_times": ["melt and quench on a learned NEP in LAMMPS, and an anneal on PET-MAD-S 1.6, 6 runs (100 atoms): 842 to 1,155 s each on 4 vCPUs (AMD EPYC).", "r²SCAN+rVV10 relaxation in VASP, 6 runs (100 atoms): 373 to 2,117 s each on 16 vCPUs (AMD EPYC, Intel Xeon).", "r²SCAN response to a field in VASP, 4 runs (100 atoms): 985 to 1,985 s each on 16 vCPUs (AMD EPYC, Intel Xeon).", "r²SCAN+rVV10 force constants in VASP, 4 runs (100 atoms): 432 to 917 s each on 16 vCPUs (AMD EPYC, Intel Xeon).", "r²SCAN+rVV10 elastic constants in VASP, 6 runs (100 atoms): 802 to 1,339 s each on 16 vCPUs (AMD EPYC, Intel Xeon).", "HSE06 levels in VASP, 4 runs (100 atoms): 133 to 202 s each on 16 vCPUs (AMD EPYC, Intel Xeon).", "r²SCAN optical spectrum in VASP, 4 runs (100 atoms): 479 to 814 s each on 16 vCPUs (AMD EPYC)."]}